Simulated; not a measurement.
{"formula": "CuMnTeSe", "space_group": "R3m", "property": "Bader charges", "method": {"name": "r²SCAN+rVV10, with Bader's analysis of the density", "program": "our DFT code", "known_error": "In our tests on over 100 crystals, our DFT code's and VASP's mean charges of an element differed by 0.01 e in the median, and by about 0.3 e at most, in perchlorates, where our DFT code's match a calculation with all the electrons."}, "notes": ["A Bader charge is not an oxidation state: in a salt it's usually smaller, and in an alloy it also counts how the atoms share the space.", "Our own script averages the atoms' charges, and gives any maximum of the density on a bond between two like atoms of a non-metal or metalloid to those atoms.", "Electrons between the atoms, as in an electride, count as an atom's unless the density has a maximum there.", "The values leave out spin–orbit coupling.", "The remaining notes are on the crystal's structure and ground state.", "Without a U, r²SCAN+rVV10 can turn an insulating sulfide or selenide with moments into a metal, as r²SCAN did GaV₄S₈ in our tests, though most such metals had no gap in HSE06 either.", "r²SCAN+rVV10 can give a metal moments that are too large, or that the real one lacks, and can choose the wrong order."], "caution": "The crystal's structure or ground state is in some doubt; see the notes after the results.", "structure": {"cell": {"a": 4.072, "c": 20.528}, "sites": [["Cu", "3a", 0, 0, 0], ["Mn", "3a", 0, 0, 0.4898], ["Te", "3a", 0, 0, 0.6214], ["Se", "3a", 0, 0, 0.1164]], "relaxed_in": "r²SCAN+rVV10", "starting_structure": "a calculated one from the Alexandria database"}, "values": {"mean_charges_e": {"Cu": 0.29, "Mn": 1.08, "Te": -0.38, "Se": -0.98}, "mean_basin_volumes_Å3": {"Cu": 15.8, "Mn": 15.2, "Te": 35.5, "Se": 31.7}}, "ground_state": {"method": "r²SCAN+rVV10", "program": "our DFT code", "energy_above_hull_meV_per_atom": 82, "magnetic_order": "antiferromagnetic"}, "notes_on_the_results": {"notes": ["The remaining notes are on the crystal's structure and ground state.", "In its magnetic order, a distortion strains the crystal by up to 1.8%, which is averaged out in the structure that is given."]}, "run_times": {"this_property": ["Our DFT code, r²SCAN+rVV10 single point with Bader charges (8 atoms, 1,024 k-points, spin-polarised): 67 s on 16 vCPUs (AMD EPYC)."]}}